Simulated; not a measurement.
{"reaction": "[CoF(H₂O)₅]⁺ + F⁻ ⇌ [CoF₂(H₂O)₄] + H₂O", "what": "Binding of F⁻, to give Co(II) with 2 × fluoride, at a net charge of 0", "ligand": {"name": "fluoride", "as_a_neutral_molecule": "HF", "SMILES_without_its_movable_protons,_and_with_its_donors_numbered": "[F-:1]"}, "about": "An equilibrium in water at 25 °C and infinite dilution, of the sort that decides what wet etches, cleans and polishes dissolve and keep in solution. A complex here has one central atom, and is given in its lowest form found, with whatever number of bound waters that has. Ions and ligands are crossed to fill series, so many of these species would really precipitate, polymerise or react further, or form too slowly to be seen, and none of that is considered.", "series": ["Binding of F⁻, to give M(II) with 2 × fluoride, at a net charge of 0", "Binding of L, with a charge of −1, to give Co(II) with 2 × L, at a net charge of 0", "Binding of F⁻, to give Co(II) with n × fluoride, at a net charge of +2 − n"], "method": {"solvent": "There are two models of the water, both inside a continuum. The fuller one gives each solute 12 explicit outer waters, beyond any that are bound to its centre. The other has no outer waters. The continuum has no hydrogen bonds, and hydrates small or highly charged ions too weakly, so without outer waters a reaction that neutralises charge is often too favourable by many powers of ten.", "structures": "The learned potential OrbMol-v2, with a cheap continuum and corrections from DFT, searched the number of bound waters, the donors, the protons' places, the shape and the conformation. The lowest forms were then relaxed in B3LYP-D4 by PySCF, in C-PCM water with SMD's radii, with def2-SVP on H to F, def2-TZVP on heavier atoms (less the main groups' f functions), and diffuse functions on N, chalcogens and halogens. They were ranked by their free energy in ωB97M-V, the main method, less 8 kJ/mol for each bound water, which is our estimate of its gain from outer waters. The lowest was given outer waters, as were any close second and any likely form with one or two more bound waters, which may last only among outer ones. The lowest of those was then taken, by that method and the potential's vibrations, or by DFT's own where those were in doubt. It's used in every method. The model with no outer waters uses the form from which that cluster was begun, which needn't be its own lowest. Except under its clusters, a species is described below as it is with no outer waters.", "outer_waters": "The learned potential searched about 250 arrangements of the outer waters on that form, and B3LYP-D4 relaxed the whole of the likeliest cluster in which the solute keeps its protons and ligands. Its vibrations are from one-sided differences of DFT's forces, less the potential's estimate of their anharmonic error. A solute X has the chemical potential of X(H₂O)₁₂, less that of (H₂O)₁₂ at a twelfth of the liquid's concentration. One minimum so stands for the liquid's many arrangements. Bound waters may come off as it relaxes, which leaves more than 12 outer ones, and those further ones are subtracted at water's own chemical potential. The solute's conformation isn't searched again among the waters, so it may keep an inner hydrogen bond that they would really open. A free ligand, or an ion with only water's ligands, usually has the mean of two or three independent searches. Any CCSD(T) value with outer waters is ωB97M-V's, plus what CCSD(T) changes in the reaction without them, in which each proton is for this counted as H₃O⁺ less H₂O. There is none if a species has another form among the waters.", "free_energies": "All methods share the terms for nuclear motion: a rigid rotor with B3LYP-D4's unscaled harmonic vibrations, from differences of its forces, with Grimme's free-rotor entropy for modes under about 100 cm⁻¹. Small imaginary wavenumbers, which waters' nearly free turns often give, count as real. The terms include the spin's multiplicity and the symmetry number, which for a complex and its clusters is that of its donors on the nearest ideal polyhedron, halved if it's chiral and its ligand isn't. A linear complex has the whole molecule's, if that is larger. Other forms, conformers and orbital degeneracy aren't counted. Solutes are at 1 mol/L, and water is the pure liquid.", "energies": "Final energies are single points by PySCF, in the def2-TZVPD basis with density fitting, in SMD's continuum of water at 25 °C, with SMD18's radii for Br and I and at least 2 Å for each metal. Elements past Kr have def2's scalar-relativistic core potentials, and there is no other relativity, no spin–orbit coupling and no counterpoise correction. The second continuum is C-PCM, with 1.2 times the van der Waals radii (1.32 Å for H, and at least 2.4 Å for metals) and no surface tensions. The values in a vacuum are on the same structures. There most ions with two or more negative charges don't bind their last electrons, which only the basis holds in. Open shells are unrestricted. Several fillings of the centre's open shell were tried where its levels lie close.", "water": "With outer waters, a water molecule's chemical potential is the step from (H₂O)₁₂ to (H₂O)₁₃, by the means of about 16 searches of each. Without them, it's that of one molecule in the continuum, at 55.34 mol/L.", "properties": "Charges, spins and Wiberg's bond orders are of ωB97M-V's orbitals in SMD, in intrinsic atomic orbitals that are built on the free atoms' Hartree–Fock orbitals. The frontier levels are that calculation's too, where the lowest empty one is often a diffuse state, and the dipole is about the centre of mass.", "tests": "Of 464 species that were searched again with twice the starts, 13 came out over 14 kJ/mol lower with outer waters, which is 2.5 powers of ten in a constant, and 13 as much higher. The largest fall was 25 kJ/mol. Of 925 searches of outer waters on ions that had several, 1 ended over 25 kJ/mol above their middle one, or the lower of two. Such a stray is left out, but wouldn't be noticed in a complex with a ligand, which nearly always has only one. In 189 reactions with no outer waters, ωB97M-V/def2-QZVPPD was 2.9 kJ/mol from the main method on average (4.2% of their free energies' mean size). In 189 reactions with no outer waters, ωB97M-V by Psi4 was 0.9 kJ/mol from the main method on average (1.3% of their free energies' mean size).", "runs": "The runs below include those on rival forms, whose warnings needn't apply to the forms that are used."}, "results": [{"model": "with 12 outer waters", "equation": "[CoF(H₂O)₅]⁺ + F⁻ ⇌ [CoF₂(H₂O)₄] + H₂O", "known_error": "Against 553 binding constants that were measured, or follow from measured constants, ωB97M-V's values with 12 outer waters were 2.5 powers of ten off on average (50% of their mean size), with a mean error of +1.8. The other methods' average misses were: PBE0-D3(BJ) 3.3, r²SCAN-D4 2.9, CCSD(T) 2.5 (on 131). Between like-charged cases that differ only in the ion or the ligand, the 2741 changes were off by 67% of their measured mean size, and 92% of the 1754 of a power of ten or more had the right sign. Within one oxidation state, the 2708 changes were off by 67% of their measured mean size, and 92% of the 1736 of a power of ten or more had the right sign. The check of ωB97M-V, whose marks were 2 powers of ten, 50% and 85%, was missed. For the 270 with a ligand that we class, like this one, as binding by one donor, the mean error was +0.3, with a standard deviation of 1.9. For the 47 with this case's charges, the mean error was +0.0, with a standard deviation of 2.1. For the 52 with this ion, the mean error was +2.8, with a standard deviation of 2.4. For the 44 with this ligand, the mean error was +0.1, with a standard deviation of 1.5.", "scatter": "Independent searches of one solute's outer waters scatter by about 6 kJ/mol, which here is a standard deviation of about 1.5 in the value.", "log₁₀ K of binding": {"ωB97M-V": -2.1, "PBE0-D3(BJ)": -1.9, "r²SCAN-D4": -2.0}, "agreement": "The 3 methods agree in sign, and span 0.2, or 10% of ωB97M-V's value. They share the structures and the model of the water, whose errors aren't in that spread."}, {"model": "with no outer waters", "equation": "[CoF(H₂O)₅]⁺ + F⁻ ⇌ [CoF₂(H₂O)₄] + H₂O", "known_error": "Against 553 binding constants that were measured, or follow from measured constants, ωB97M-V's values with no outer waters were 9.3 powers of ten off on average (185% of their mean size), with a mean error of +9.3. The other methods' average misses were: PBE0-D3(BJ) 10.0, r²SCAN-D4 10.1, LC-ωPBE-D3(BJ) 10.4, CCSD(T) 9.1 (on 188). Between like-charged cases that differ only in the ion or the ligand, the 2741 changes were off by 121% of their measured mean size, and 93% of the 1754 of a power of ten or more had the right sign. Within one oxidation state, the 2708 changes were off by 120% of their measured mean size, and 93% of the 1736 of a power of ten or more had the right sign. The check of ωB97M-V, whose marks were 2 powers of ten, 50% and 85%, was missed. For the 270 with a ligand that we class, like this one, as binding by one donor, the mean error was +6.9, with a standard deviation of 5.1. For the 47 with this case's charges, the mean error was +7.4, with a standard deviation of 4.2. For the 52 with this ion, the mean error was +7.8, with a standard deviation of 5.1. For the 44 with this ligand, the mean error was +14.4, with a standard deviation of 3.7.", "log₁₀ K of binding": {"ωB97M-V": 10.3, "PBE0-D3(BJ)": 10.1, "r²SCAN-D4": 11.3, "LC-ωPBE-D3(BJ)": 9.5}, "agreement": "The 4 methods agree in sign, and span 1.8, or 17% of ωB97M-V's value. They share the structures and the model of the water, whose errors aren't in that spread.", "in_another_continuum": {"ωB97M-V in C-PCM": 11.3}}], "free_energy's_parts_kJ_per_mol": {"ωB97M-V energy in a vacuum": -578.7, "ωB97M-V SMD solvation": 520.0, "B3LYP-D4 nuclear motion, with spin and symmetry": 0.1, "total with no outer waters": -58.7, "ωB97M-V change to the model with outer waters": 70.8, "total with 12 outer waters": 12.1}, "species": [{"species": "[CoF(H₂O)₅]⁺", "spin": "quartet", "spins_tried": ["quartet"], "ωB97M-V_⟨S²⟩": 3.754, "coordination_number": 6, "shape": "octahedral", "opposite_each_other": ["F and H₂O", "H₂O and H₂O", "H₂O and H₂O"], "bonds_to_the_centre": [{"donor": "F", "B3LYP-D4_lengths_Å": [1.948], "ωB97M-V_bond_orders": [0.25]}, {"donor": "H₂O", "B3LYP-D4_lengths_Å": [2.138, 2.158, 2.159, 2.16, 2.162], "ωB97M-V_bond_orders": [0.14, 0.14, 0.14, 0.14, 0.14]}], "ωB97M-V_charges_e": {"Co": 1.44, "F": -0.84, "H₂O, on average": 0.08}, "ωB97M-V_spin_on_the_centre": 2.8, "most_positive_proton": {"on": "O", "ωB97M-V_charge_e": 0.433, "B3LYP-D4_bond_length_Å": 0.971}, "ωB97M-V_levels_eV": {"highest filled": -9.851, "lowest empty": 0.475}, "ωB97M-V_dipole_D": 8.16, "ωB97M-V_SMD_solvation_energy_kJ_per_mol": -364.3, "B3LYP-D4_zero_point_energy_kJ_per_mol": 322.2, "symmetry_number": 4, "searched": {"relaxations by the learned potential": 396, "constitutions ranked by DFT": 21, "forms that DFT began to relax": 12}, "other_forms": [{"form": "[CoF(H₂O)₄]⁺", "spin": "quartet", "shape": "trigonal bipyramidal", "donors": {"F": 1, "H₂O": 4}, "free_energy_above_it_with_no_outer_waters_kJ_per_mol": {"ωB97M-V": 17.1, "PBE0-D3(BJ)": 12.0, "r²SCAN-D4": 17.4, "LC-ωPBE-D3(BJ)": 10.5}}], "its_clusters_with_outer_waters": [{"hydrogen_bonds_given_to_the_outer_waters": 10, "hydrogen_bonds_taken_from_them": 6, "ωB97M-V_charge_on_them_e": 0.29, "B3LYP-D4_bonds_to_the_centre_Å": {"F": [2.086], "H₂O": [2.088, 2.103, 2.161, 2.165, 2.175]}, "ωB97M-V_chemical_potential_less_that_with_no_outer_waters_kJ_per_mol": -39.9}]}, {"species": "F⁻", "spin": "singlet", "ωB97M-V_most_negative_donor's_charge_e": -1.0, "ωB97M-V_levels_eV": {"highest filled": -10.196, "lowest empty": 3.901}, "ωB97M-V_dipole_D": 0.0, "ωB97M-V_SMD_solvation_energy_kJ_per_mol": -358.7, "B3LYP-D4_zero_point_energy_kJ_per_mol": 0.0, "symmetry_number": 1, "its_clusters_with_outer_waters": [{"hydrogen_bonds_given_to_the_outer_waters": 0, "hydrogen_bonds_taken_from_them": 5, "ωB97M-V_charge_on_them_e": -0.36, "ωB97M-V_chemical_potential_less_that_with_no_outer_waters_kJ_per_mol": -73.5}, {"hydrogen_bonds_given_to_the_outer_waters": 0, "hydrogen_bonds_taken_from_them": 4, "ωB97M-V_charge_on_them_e": -0.35, "ωB97M-V_chemical_potential_less_that_with_no_outer_waters_kJ_per_mol": -68.4}, {"hydrogen_bonds_given_to_the_outer_waters": 0, "hydrogen_bonds_taken_from_them": 4, "ωB97M-V_charge_on_them_e": -0.33, "ωB97M-V_chemical_potential_less_that_with_no_outer_waters_kJ_per_mol": -70.5}]}, {"species": "[CoF₂(H₂O)₄]", "spin": "quartet", "spins_tried": ["quartet"], "ωB97M-V_⟨S²⟩": 3.754, "coordination_number": 6, "shape": "octahedral", "opposite_each_other": ["F and F", "H₂O and H₂O", "H₂O and H₂O"], "bonds_to_the_centre": [{"donor": "F", "B3LYP-D4_lengths_Å": [1.96, 1.968], "ωB97M-V_bond_orders": [0.23, 0.22]}, {"donor": "H₂O", "B3LYP-D4_lengths_Å": [2.197, 2.197, 2.205, 2.206], "ωB97M-V_bond_orders": [0.13, 0.13, 0.13, 0.13]}], "ωB97M-V_charges_e": {"Co": 1.44, "F, on average": -0.85, "H₂O, on average": 0.07}, "ωB97M-V_spin_on_the_centre": 2.8, "most_positive_proton": {"on": "O", "ωB97M-V_charge_e": 0.426, "B3LYP-D4_bond_length_Å": 0.971}, "ωB97M-V_levels_eV": {"highest filled": -9.206, "lowest empty": 0.614}, "ωB97M-V_dipole_D": 6.19, "ωB97M-V_SMD_solvation_energy_kJ_per_mol": -172.2, "B3LYP-D4_zero_point_energy_kJ_per_mol": 261.0, "symmetry_number": 8, "searched": {"relaxations by the learned potential": 396, "constitutions ranked by DFT": 21, "forms that DFT began to relax": 14}, "other_forms": [{"form": "[CoF₂(H₂O)₃]", "spin": "quartet", "shape": "trigonal bipyramidal", "donors": {"F": 2, "H₂O": 3}, "free_energy_above_it_with_no_outer_waters_kJ_per_mol": {"ωB97M-V": 3.7, "PBE0-D3(BJ)": -2.2, "r²SCAN-D4": 3.1, "LC-ωPBE-D3(BJ)": -3.8}}, {"form": "[CoF₂(H₂O)₂]", "spin": "quartet", "shape": "tetrahedral", "donors": {"F": 2, "H₂O": 2}, "free_energy_above_it_with_no_outer_waters_kJ_per_mol": {"ωB97M-V": 4.8, "PBE0-D3(BJ)": -6.1, "r²SCAN-D4": 6.3, "LC-ωPBE-D3(BJ)": -8.4}}], "B3LYP-D4_harmonic_wavenumbers_cm⁻¹": "58 82 96 98 108 113 119 126 132 134 145 154 176 209 233 262 277 385 388 402 406 409 436 491 499 503 525 1574 1577 1578 1580 3756 3757 3758 3759 3831 3832 3832 3834", "B3LYP-D4_atoms_Å": "Co 0.000 0.000 0.000; F 1.780 0.763 -0.347; F -1.767 -0.764 0.367; O 0.897 -1.984 0.352; O 0.142 0.622 2.111; O -0.129 -0.540 -2.126; O -0.865 1.972 -0.435; H 0.621 -2.397 1.186; H 1.865 -1.931 0.408; H 1.030 0.950 2.324; H -0.021 -0.093 2.747; H 0.670 -0.239 -2.587; H -0.153 -1.500 -2.271; H -1.339 2.354 0.321; H -0.154 2.604 -0.629", "its_clusters_with_outer_waters": [{"hydrogen_bonds_given_to_the_outer_waters": 8, "hydrogen_bonds_taken_from_them": 9, "ωB97M-V_charge_on_them_e": -0.02, "B3LYP-D4_bonds_to_the_centre_Å": {"F": [2.035, 2.085], "H₂O": [2.142, 2.155, 2.16, 2.18]}, "ωB97M-V_chemical_potential_less_that_with_no_outer_waters_kJ_per_mol": -48.9}], "the_first_cluster's_B3LYP-D4_atoms_Å": "Co 0.000 0.000 0.000; F 1.918 0.679 0.453; F -1.896 -0.647 -0.361; O 0.411 -1.921 0.855; O -0.742 0.739 1.913; O 0.634 -0.787 -1.910; O -0.419 1.921 -0.882; H 0.030 -2.013 1.755; H 1.339 -2.262 0.866; H 0.002 1.174 2.398; H -0.992 -0.047 2.455; H 0.149 -0.288 -2.615; H 0.318 -1.724 -1.953; H -1.131 2.369 -0.360; H 0.377 2.507 -0.855; O -1.258 -1.709 3.031; H -2.015 -2.059 2.491; H -1.395 -2.012 3.941; O -0.234 -3.357 -1.502; H -0.227 -3.031 -0.580; H 0.556 -3.946 -1.544; O 2.136 -4.813 -1.404; H 2.052 -5.687 -0.994; H 2.498 -4.229 -0.695; O -3.494 0.607 -3.666; H -3.710 0.720 -2.708; H -3.764 -0.300 -3.876; O 1.600 1.828 2.807; H 2.031 1.342 3.526; H 1.902 1.389 1.975; O 3.385 -0.786 -1.168; H 2.618 -0.915 -1.760; H 2.997 -0.164 -0.506; O -0.736 0.979 -3.486; H -1.695 0.787 -3.615; H -0.709 1.483 -2.643; O -3.087 -2.393 1.169; H -2.640 -1.774 0.532; H -2.938 -3.280 0.808; O 2.053 3.050 -0.721; H 2.175 2.203 -0.228; H 2.172 3.749 -0.061; O -2.454 2.674 0.776; H -3.096 2.149 0.247; H -2.018 2.011 1.353; O -3.845 0.930 -0.939; H -3.123 0.282 -0.697; H -4.666 0.544 -0.600; O 2.914 -2.909 0.432; H 3.604 -3.030 1.102; H 3.220 -2.161 -0.152"}], "run_times": ["a search by a learned potential (OrbMol-v2, with a cheap continuum), with single points by B3LYP-D4 in C-PCM water in PySCF, 5 runs (3 to 20 atoms): 18 to 179 s each on 8 vCPUs (AMD EPYC).", "relaxation of the likeliest forms by B3LYP-D4 in C-PCM water, in PySCF, 6 runs (12 to 20 atoms): 177 to 2,431 s each on 8 vCPUs (AMD EPYC, Intel Xeon).", "a search by a learned potential (OrbMol-v2, with a cheap continuum), with single points and forces by B3LYP-D4 in C-PCM water in PySCF, 2 runs (15 to 20 atoms): 258 to 298 s each on 8 vCPUs (AMD EPYC, Intel Xeon).", "relaxation of the likeliest forms by B3LYP-D4 in C-PCM water, in PySCF (3 atoms): 17 s on 4 vCPUs (AMD EPYC).", "vibrations by B3LYP-D4 in C-PCM water, in PySCF, 2 runs (3 to 9 atoms): 5 to 231 s each on 4 vCPUs (AMD EPYC, Intel Xeon).", "def2-TZVPD single points in PySCF, in four functionals in SMD water, and in ωB97M-V also in C-PCM and a vacuum, 12 runs (1 to 17 atoms): 8 to 554 s each on 4 vCPUs (AMD EPYC, Intel Xeon).", "vibrations by B3LYP-D4 in C-PCM water, in PySCF, 5 runs (12 to 17 atoms): 139 to 287 s each on 16 vCPUs (AMD EPYC, Intel Xeon).", "a search of outer waters by a learned potential (OrbMol-v2, with a cheap continuum), 5 runs (37 to 53 atoms): 409 to 945 s each on 32 vCPUs (AMD EPYC, Intel Xeon).", "relaxation with outer waters by B3LYP-D4 in C-PCM water, in PySCF, 5 runs (37 to 53 atoms): 219 to 1,154 s each on 16 vCPUs (AMD EPYC).", "vibrations with outer waters by B3LYP-D4 in C-PCM water, in PySCF, 9 runs (37 to 53 atoms): 590 to 1,752 s each on 32 vCPUs (AMD EPYC, Intel Xeon).", "def2-TZVPD single points in PySCF, in three functionals in SMD water, 2 runs (51 to 53 atoms): 1,150 to 1,484 s each on 16 vCPUs (AMD EPYC, Intel Xeon).", "single point by B3LYP-D4 in C-PCM water, in PySCF (1 atoms): 10 s on 4 vCPUs (AMD EPYC).", "def2-TZVPD single points in PySCF, in three functionals in SMD water, 3 runs (37 atoms): 510 to 528 s each on 8 vCPUs (AMD EPYC)."]}